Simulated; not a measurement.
{"material": "Fm-3m NdS(100) on I4/mmm TiAl₃(001)", "family": "joints between two conductors", "design": {"substrate": "TiAl3", "film": "NdS", "fit": 1}, "method": "One abrupt interface between two stoichiometric slabs in vacuum, at 0 K, with the film strained to the substrate. Indices are on the axes of each space group's standard setting. Each crystal was relaxed beforehand in r²SCAN+rVV10 in VASP. The learned potential PET-MAD ranked its faces and endings, and with D3 chose the arrangement, and but for magnetic metals and some other magnets set the film's thinning and inner displacements and each slab's far face, which DFT holds as they are. r²SCAN+rVV10 in our DFT code (PAW, 480 eV, dipole correction) relaxed up to 6 Å on each side of the interface, and the same atoms of each slab alone, for up to three pairs of endings. The values are those of the pair with the highest work of separation less the cost of its two cuts, which is the potential's less what the bare slabs gain in DFT.", "check_against_measurements": {"summary": "The works were compared with published values for 30 pairs. The 6 pairs of solid elements, whose values rest on estimated surface energies, were 0.27 J/m² off (root mean square), but the 24 of a metal on a carbide, nitride or boride, mostly measured as liquid drops and then raised by 28% (the median by which the solid metals' calculated surface energies exceed their liquids' measured surface tensions), were 1.3 J/m² too high on average, and their differences hardly beat predicting none (1.15 against 1.26 J/m²). The work functions of 41 faces, nearly all of elements, were 0.31 eV off, and 0.11 eV too low on average. Works between other compounds, and the distance, are unchecked. About a fifth of the library was added after this comparison: most of its magnets, ordered alloys and semimetals, every crystal of over 24 atoms, and those with Pr, Nd or a noble gas.", "properties": {"work of separation": {"bar": "missed, with an error in a change of 1.18 J/m², against a bar of 0.45 and 1.44 for predicting no change", "least_change_taken_as_resolved": "1.45 J/m²"}, "contact potential": {"bar": "missed, with an error in a change of 0.41 eV, against a bar of 0.30 and 0.82 for predicting no change", "least_change_taken_as_resolved": "0.45 eV"}}}, "warnings": ["The 4f electrons of Nd are held in the core, as for a trivalent atom, by pslibrary's PAW files with an added f projector that was set by agreement with VASP.", "Nothing tests how far the two crystals would react in time, or whether this interface could be grown. Other faces, endings or oxygen contents can give very different values."], "substrate": {"formula": "TiAl3", "space_group": "I4/mmm", "lattice_lengths_A": [3.816, 3.816, 8.548], "face": "(001)", "cells_in_the_ending": 1, "outer_planes_before_relaxing": "TiAl, Al₂ at 2.1 Å", "on_the_relaxed_bare_face": "each element's outermost atom lies at a depth of 0.0 Å for Al and 0.1 Å for Ti", "bare_work_function_eV": 4.33}, "film": {"formula": "NdS", "space_group": "Fm-3m", "lattice_lengths_A": [5.735, 5.735, 5.735], "face": "(100)", "cells_in_the_ending": 1, "outer_planes_before_relaxing": "NdS, NdS at 2.9 Å", "on_the_relaxed_bare_face": "each element's outermost atom lies at a depth of 0.0 Å for S and 0.4 Å for Nd", "note": "The lattice lengths are the unstrained crystal's, and the bare levels the strained film's.", "bare_work_function_eV": 2.38}, "fit": "8 cells of NdS(100) on 9 of TiAl₃(001), with [010] along [100], in 131.0 Å² and 188 atoms; the film is strained by −0.2% and −0.2% in the plane and +0.2% along its normal", "values": {"work_of_separation_J_per_m2": 1.47, "shortest_distance_across_A": 2.54, "contact_potential_eV": -1.95}, "standard_errors": {}, "definitions": {"work_of_separation_J_per_m2": "The energy to part the interface into two relaxed slabs, with the film still strained.", "shortest_distance_across_A": "The shortest distance between an atom of the substrate and one of the film.", "contact_potential_eV": "The film's work function less the substrate's, on the bare faces that join."}, "search": ["the learned potential PET-MAD, with D3's dispersion, relaxed 32 placings of 2 pairs of endings, and has a work of separation of 1.50 J/m² for this one", "TiAl₃ ends, before relaxing and in one cell of its face, in TiAl, Al₂ at 2.1 Å", "NdS ends, before relaxing and in one cell of its face, in NdS, NdS at 2.9 Å", "the potential has no spin, and was given La in place of Nd"], "other_endings": ["in the same DFT with TiAl₃ ending in Al₂, TiAl at 2.1 Å, which ranks 0.24 J/m² behind: contact potential −1.84 eV and work of separation 1.20 J/m², with a bare work function of 4.22 eV for TiAl₃ and Nd–Al nearest across (its joined cell's furthest atom, of Nd, moved 0.49 Å)"], "bonding": "shortest distance across 2.54 Å (S–Ti, the film's atom first); contacts within 1.17 times their covalent radii and 0.7 Å of both atoms' shortest: S–Ti 3.8 per nm² at 2.54–3.01 Å, S–Al 0.8 per nm² at 2.57 Å, Nd–Ti 9.2 per nm² at 3.08–3.42 Å, Nd–Al 9.2 per nm² at 3.12–3.49 Å", "structure": {"cell_A": [[11.447, 0.0, 0.0], [0.0, 11.447, 0.0], [0.0, 0.0, 38.4]], "symbols": "Al Al Ti Al Al Al Ti Al Al Al Ti Al Al Al Ti Al Al Al Ti Al Al Al Ti Al Al Al Ti Al Al Al Ti Al Al Al Ti Al Al Al Ti Al Al Al Ti Al Al Al Ti Al Al Al Ti Al Al Al Ti Al Al Al Ti Al Al Al Ti Al Al Al Ti Al Al Al Ti Al Al Al Ti Al Al Al Ti Al Al Al Ti Al Al Al Ti Al Al Al Ti Al Al Al Ti Al Al Al Ti Al Al Al Ti Al Al Al Ti Al Nd S Nd S Nd S Nd S Nd S Nd S Nd S Nd S Nd S Nd S Nd S Nd S Nd S Nd S Nd S Nd S Nd S Nd S Nd S Nd S Nd S Nd S Nd S Nd S Nd S Nd S Nd S Nd S Nd S Nd S Nd S Nd S Nd S Nd S Nd S Nd S Nd S Nd S Nd S Nd S", "substrate_atoms": 108, "positions_from_the_learned_potential_A": [[1.91, 3.82, 6.57], [3.82, 1.91, 6.57], [3.82, 3.81, 8.61], [1.91, 1.91, 8.66], [3.82, 1.91, 10.75], [1.91, 3.82, 10.75], [1.9, 1.91, 12.86], [3.82, 3.82, 12.87], [1.9, 3.84, 14.99], [3.81, 1.91, 14.94], [0.07, 11.38, 17.2], [1.83, 1.91, 16.84], [1.91, 7.63, 6.57], [3.82, 5.72, 6.57], [3.82, 7.63, 8.61], [1.91, 5.72, 8.66], [3.82, 5.72, 10.75], [1.91, 7.63, 10.75], [1.91, 5.73, 12.88], [3.82, 7.63, 12.89], [1.91, 7.63, 15.03], [3.82, 5.73, 15.03], [0.07, 3.88, 17.19], [1.95, 5.76, 17.12], [1.91, 0.0, 6.57], [3.82, 9.54, 6.57], [3.82, 11.45, 8.61], [1.91, 9.54, 8.66], [3.82, 9.54, 10.75], [1.91, 0.0, 10.75], [1.91, 9.53, 12.88], [3.81, 11.44, 12.87], [1.9, 11.42, 14.99], [3.81, 9.53, 15.03], [11.3, 7.63, 17.07], [1.95, 9.5, 17.11], [5.72, 3.82, 6.57], [7.63, 1.91, 6.57], [7.63, 3.81, 8.61], [5.72, 1.91, 8.66], [7.63, 1.91, 10.75], [5.72, 3.82, 10.75], [5.73, 1.91, 12.86], [7.63, 3.82, 12.87], [5.72, 3.84, 14.99], [7.68, 1.91, 15.01], [3.82, 0.15, 17.08], [5.8, 1.91, 16.83], [5.72, 7.63, 6.57], [7.63, 5.72, 6.57], [7.63, 7.63, 8.61], [5.72, 5.72, 8.66], [7.63, 5.72, 10.75], [5.72, 7.63, 10.75], [5.72, 5.73, 12.88], [7.63, 7.63, 12.87], [5.72, 7.63, 15.03], [7.6, 5.72, 14.99], [3.82, 3.66, 17.08], [5.68, 5.77, 17.12], [5.72, 0.0, 6.57], [7.63, 9.54, 6.57], [7.63, 11.45, 8.61], [5.72, 9.54, 8.66], [7.63, 9.54, 10.75], [5.72, 0.0, 10.75], [5.72, 9.53, 12.88], [7.63, 0.0, 12.87], [5.72, 11.42, 14.99], [7.6, 9.54, 14.99], [3.81, 7.63, 17.34], [5.68, 9.5, 17.12], [9.54, 3.82, 6.57], [0.0, 1.91, 6.57], [0.0, 3.81, 8.61], [9.54, 1.91, 8.66], [11.45, 1.91, 10.75], [9.54, 3.82, 10.75], [9.54, 1.91, 12.88], [11.45, 3.82, 12.87], [9.54, 3.77, 15.01], [11.4, 1.91, 15.01], [7.56, 11.37, 17.19], [9.53, 1.91, 17.67], [9.54, 7.63, 6.57], [0.0, 5.72, 6.57], [0.0, 7.63, 8.61], [9.54, 5.72, 8.66], [11.45, 5.72, 10.75], [9.54, 7.63, 10.75], [9.54, 5.72, 12.86], [0.0, 7.63, 12.87], [9.54, 7.63, 14.94], [0.03, 5.72, 14.99], [7.56, 3.89, 17.19], [9.54, 5.65, 16.83], [9.54, 0.0, 6.57], [0.0, 9.54, 6.57], [0.0, 11.45, 8.61], [9.54, 9.54, 8.66], [11.45, 9.54, 10.75], [9.54, 0.0, 10.75], [9.54, 9.54, 12.86], [11.45, 11.45, 12.87], [9.54, 0.04, 15.01], [0.03, 9.54, 14.99], [7.78, 7.63, 17.08], [9.54, 9.62, 16.84], [6.67, 7.65, 31.57], [6.67, 4.79, 31.83], [6.67, 4.78, 28.76], [6.67, 7.65, 28.74], [6.67, 7.64, 25.8], [6.67, 4.78, 25.8], [6.67, 4.78, 22.81], [9.53, 4.79, 22.84], [6.62, 7.65, 19.84], [6.71, 4.74, 19.85], [0.94, 7.65, 31.57], [0.94, 4.79, 31.83], [0.95, 4.78, 28.76], [0.94, 7.65, 28.74], [0.95, 7.64, 25.8], [0.95, 4.78, 25.8], [0.95, 4.78, 22.8], [3.8, 4.77, 22.82], [0.99, 7.65, 19.84], [0.9, 4.74, 19.84], [3.81, 4.79, 31.57], [3.81, 1.93, 31.83], [3.81, 1.92, 28.76], [3.81, 4.79, 28.74], [3.81, 4.78, 25.8], [3.81, 1.92, 25.8], [3.81, 1.92, 22.76], [6.66, 1.92, 22.84], [3.8, 4.83, 19.84], [3.81, 1.93, 19.48], [6.67, 1.93, 31.57], [6.67, 10.51, 31.83], [6.67, 10.51, 28.76], [6.67, 1.92, 28.74], [6.67, 1.92, 25.8], [6.67, 10.5, 25.8], [6.67, 10.51, 22.81], [9.53, 10.5, 22.85], [6.67, 1.92, 19.81], [6.71, 10.55, 19.85], [9.53, 4.79, 31.57], [9.53, 1.93, 31.83], [9.53, 1.92, 28.76], [9.53, 4.79, 28.74], [9.53, 4.78, 25.8], [9.53, 1.92, 25.8], [9.53, 1.92, 22.97], [0.95, 1.92, 22.84], [9.53, 4.78, 19.81], [9.53, 1.92, 20.25], [0.94, 1.93, 31.57], [0.94, 10.51, 31.83], [0.95, 10.51, 28.76], [0.94, 1.92, 28.74], [0.95, 1.92, 25.8], [0.95, 10.5, 25.8], [0.95, 10.51, 22.81], [3.8, 10.52, 22.82], [0.94, 1.92, 19.81], [0.9, 10.55, 19.84], [3.81, 10.51, 31.57], [3.81, 7.65, 31.83], [3.81, 7.65, 28.76], [3.81, 10.51, 28.74], [3.81, 10.5, 25.8], [3.81, 7.64, 25.8], [3.81, 7.65, 22.82], [6.68, 7.65, 22.82], [3.81, 10.46, 19.83], [3.8, 7.65, 19.91], [9.53, 10.51, 31.57], [9.53, 7.65, 31.83], [9.53, 7.65, 28.76], [9.53, 10.51, 28.74], [9.53, 10.5, 25.8], [9.53, 7.64, 25.8], [9.53, 7.64, 22.76], [0.93, 7.65, 22.82], [9.53, 10.51, 19.81], [9.52, 7.64, 19.52]], "relaxed_positions_A": [[1.91, 3.82, 6.57], [3.82, 1.91, 6.57], [3.82, 3.81, 8.61], [1.91, 1.91, 8.66], [3.82, 1.91, 10.75], [1.91, 3.82, 10.75], [1.91, 1.91, 12.87], [3.82, 3.82, 12.88], [1.9, 3.84, 15.0], [3.81, 1.91, 14.97], [0.05, 11.4, 17.23], [1.82, 1.91, 16.88], [1.91, 7.63, 6.57], [3.82, 5.72, 6.57], [3.82, 7.63, 8.61], [1.91, 5.72, 8.66], [3.82, 5.72, 10.75], [1.91, 7.63, 10.75], [1.91, 5.73, 12.89], [3.82, 7.63, 12.93], [1.91, 7.63, 15.06], [3.81, 5.72, 15.06], [0.05, 3.87, 17.23], [1.94, 5.76, 17.17], [1.91, 0.0, 6.57], [3.82, 9.54, 6.57], [3.82, 11.45, 8.61], [1.91, 9.54, 8.66], [3.82, 9.54, 10.75], [1.91, 0.0, 10.75], [1.91, 9.53, 12.89], [3.81, 11.44, 12.88], [1.9, 11.42, 15.0], [3.81, 9.54, 15.06], [11.32, 7.63, 17.1], [1.94, 9.5, 17.17], [5.72, 3.82, 6.57], [7.63, 1.91, 6.57], [7.63, 3.81, 8.61], [5.72, 1.91, 8.66], [7.63, 1.91, 10.75], [5.72, 3.82, 10.75], [5.72, 1.91, 12.87], [7.63, 3.82, 12.89], [5.73, 3.84, 15.0], [7.67, 1.91, 15.02], [3.82, 0.13, 17.1], [5.81, 1.91, 16.88], [5.72, 7.63, 6.57], [7.63, 5.72, 6.57], [7.63, 7.63, 8.61], [5.72, 5.72, 8.66], [7.63, 5.72, 10.75], [5.72, 7.63, 10.75], [5.72, 5.73, 12.89], [7.63, 7.63, 12.88], [5.72, 7.63, 15.06], [7.61, 5.72, 15.0], [3.82, 3.69, 17.1], [5.68, 5.76, 17.17], [5.72, 0.0, 6.57], [7.63, 9.54, 6.57], [7.63, 11.45, 8.61], [5.72, 9.54, 8.66], [7.63, 9.54, 10.75], [5.72, 0.0, 10.75], [5.72, 9.53, 12.89], [7.63, -0.0, 12.89], [5.73, 11.42, 15.0], [7.61, 9.54, 15.0], [3.81, 7.63, 17.4], [5.68, 9.5, 17.17], [9.54, 3.82, 6.57], [0.0, 1.91, 6.57], [0.0, 3.81, 8.61], [9.54, 1.91, 8.66], [11.45, 1.91, 10.75], [9.54, 3.82, 10.75], [9.54, 1.91, 12.91], [11.45, 3.82, 12.89], [9.54, 3.78, 15.02], [11.4, 1.91, 15.02], [7.58, 11.4, 17.23], [9.54, 1.91, 17.73], [9.54, 7.63, 6.57], [0.0, 5.72, 6.57], [0.0, 7.63, 8.61], [9.54, 5.72, 8.66], [11.45, 5.72, 10.75], [9.54, 7.63, 10.75], [9.54, 5.73, 12.87], [0.0, 7.63, 12.88], [9.54, 7.63, 14.97], [0.02, 5.72, 15.0], [7.58, 3.87, 17.22], [9.54, 5.64, 16.88], [9.54, 0.0, 6.57], [0.0, 9.54, 6.57], [0.0, 11.45, 8.61], [9.54, 9.54, 8.66], [11.45, 9.54, 10.75], [9.54, 0.0, 10.75], [9.54, 9.54, 12.87], [11.45, 11.44, 12.89], [9.54, 0.04, 15.03], [0.02, 9.54, 15.0], [7.75, 7.63, 17.1], [9.54, 9.62, 16.88], [6.67, 7.65, 31.49], [6.67, 4.79, 31.76], [6.67, 4.78, 28.68], [6.67, 7.65, 28.66], [6.67, 7.64, 25.72], [6.67, 4.78, 25.72], [6.68, 4.77, 22.83], [9.53, 4.79, 22.85], [6.61, 7.64, 19.96], [6.71, 4.74, 19.97], [0.95, 7.65, 31.49], [0.95, 4.79, 31.76], [0.95, 4.78, 28.68], [0.95, 7.65, 28.66], [0.95, 7.64, 25.72], [0.95, 4.78, 25.72], [0.94, 4.77, 22.83], [3.81, 4.76, 22.85], [1.02, 7.64, 19.96], [0.91, 4.74, 19.97], [3.81, 4.79, 31.49], [3.81, 1.92, 31.76], [3.81, 1.92, 28.68], [3.81, 4.78, 28.66], [3.81, 4.78, 25.72], [3.81, 1.92, 25.72], [3.81, 1.92, 22.79], [6.66, 1.92, 22.85], [3.81, 4.84, 19.97], [3.81, 1.92, 19.72], [6.67, 1.92, 31.49], [6.67, 10.51, 31.76], [6.67, 10.51, 28.68], [6.67, 1.92, 28.66], [6.67, 1.92, 25.72], [6.67, 10.5, 25.72], [6.68, 10.51, 22.83], [9.53, 10.49, 22.85], [6.68, 1.92, 19.88], [6.71, 10.54, 19.97], [9.53, 4.79, 31.49], [9.53, 1.92, 31.76], [9.53, 1.92, 28.68], [9.53, 4.78, 28.66], [9.53, 4.78, 25.72], [9.53, 1.92, 25.72], [9.53, 1.92, 22.96], [0.96, 1.92, 22.85], [9.53, 4.77, 19.88], [9.53, 1.91, 20.3], [0.95, 1.92, 31.49], [0.95, 10.51, 31.76], [0.95, 10.51, 28.68], [0.95, 1.92, 28.66], [0.95, 1.92, 25.72], [0.95, 10.5, 25.72], [0.94, 10.51, 22.83], [3.81, 10.52, 22.85], [0.95, 1.92, 19.88], [0.91, 10.54, 19.96], [3.81, 10.51, 31.49], [3.81, 7.65, 31.76], [3.81, 7.65, 28.68], [3.81, 10.51, 28.66], [3.81, 10.5, 25.72], [3.81, 7.64, 25.72], [3.81, 7.64, 22.79], [6.69, 7.64, 22.85], [3.81, 10.43, 19.96], [3.81, 7.64, 19.93], [9.53, 10.51, 31.49], [9.53, 7.65, 31.76], [9.53, 7.65, 28.68], [9.53, 10.51, 28.66], [9.53, 10.5, 25.72], [9.53, 7.64, 25.72], [9.53, 7.64, 22.79], [0.93, 7.64, 22.85], [9.53, 10.5, 19.88], [9.53, 7.64, 19.73]], "largest_force_eV_per_A": 0.051}, "run_times": ["structure search with the learned potential PET-MAD and D3 (188 atoms): 254 s on 16 vCPUs (AMD EPYC).", "r²SCAN+rVV10 relaxation of a slab in our DFT code, 5 runs (80 to 188 atoms): 47 to 544 s each on 16 vCPUs (AMD EPYC, Intel Xeon).", "r²SCAN+rVV10 single point of a slab in our DFT code, 2 runs (188 atoms): 258 to 296 s each on 60 vCPUs (AMD EPYC, Intel Xeon).", "r²SCAN+rVV10 single point of a slab in our DFT code, 3 runs (80 to 108 atoms): 43 to 130 s each on 16 vCPUs (AMD EPYC, Intel Xeon)."]}